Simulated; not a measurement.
{"formula": "Y2Rh3Si", "space_group": "R-3m", "property": "electric field gradients and quadrupole couplings", "method": {"name": "r²SCAN", "program": "dft", "known_error": "In our tests on 74 crystals, 83 quadrupole couplings of various elements lay typically 10% from the measured ones, and within 25% four times in five, though small ones can be far off."}, "notes": ["The gradients are for atoms at rest. Vzz is the tensor's principal value of largest size."], "caution": "Some of these results are doubtful; see the notes after them.", "values": {"sites": {"Y": {"Vzz_1e21_V_per_m2": 4.67, "asymmetry": 0.0}, "Rh": {"Vzz_1e21_V_per_m2": 10.1, "asymmetry": 0.78, "Vzz_axis": "at 52° to its shortest bond (to Si)"}, "Si": {"Vzz_1e21_V_per_m2": -2.63, "asymmetry": 0.0}}}, "structure": {"cell": {"a": 5.555, "c": 11.591}, "sites": [["Y", "6c", 0, 0, 0.3703], ["Rh", "9d", 0.5, 0, 0.5], ["Si", "3a", 0, 0, 0]], "relaxed_in": "r²SCAN", "starting_structure": "a calculated one from the Open Quantum Materials Database"}, "ground_state": {"method": "r²SCAN", "program": "dft", "energy_above_hull_meV_per_atom": 23, "magnetic_order": "none"}, "notes_on_the_results": {"notes": ["By Löwdin's projections, Rh's d orbitals hold 8.40 electrons, and dxy + dx²−y² − (dxz + dyz)/2 − dz² is −0.08, with z along the axis of Vzz. These counts move charge from anions to cations, so they compare only between sites with like neighbours, and to about 0.03 electron. A positive imbalance makes Vzz more positive, but uneven p orbitals, which aren't counted, often outweigh it.", "At Y and Si, a coarser mesh of k-points may change the gradient by up to a quarter, or by 0.04 × 10²¹ V/m² where it is small."]}, "run_times": {"this_property": ["r²SCAN single point with electric field gradients (6 atoms, 16×16×16 k-mesh): 11 s on 16 vCPUs (AMD EPYC).", "r²SCAN single point with electric field gradients (6 atoms, 13×13×13 k-mesh): 14 s on 4 vCPUs (AMD EPYC).", "r²SCAN single point (6 atoms, 10×10×10 k-mesh): 15 s on 4 vCPUs (AMD EPYC).", "Together these used 4.9 vCPU-minutes."]}}